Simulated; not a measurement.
{"formula": "YIr2Ga2", "space_group": "I4/mmm", "property": "relaxed structure and formation energy", "method": {"name": "r²SCAN", "program": "our DFT code", "known_error": "On alloys and other crystals with few anions or none in our tests, it missed measured formation enthalpies by 0.05 eV per atom and volumes by 1.5% on average. Its competing phases and elements may have used any of our builds. Put on one zero, their energies agreed within 0.13 meV per atom in nine of ten, but about one magnetic run in fifty ended in another state."}, "notes": ["A learned potential took the relaxation's first steps, and DFT finished it. No distortion of lower symmetry was looked for, except any that an order of spins or orbitals brings, so the crystal may be unstable against one.", "The values with spin–orbit coupling rest on a further run, with no atom moved. All the others leave it out. In our tests on six compounds, our DFT code and VASP differed by 0.01 eV per atom on average in the coupling's effect on the formation energy.", "The hull is built from a list of measured and predicted phases of these elements, in the same method. Most of those were relaxed by a learned potential and then loosely by DFT, which in a few left the potential's cell as it was.", "In our tests the cohesive energies of 22 transition metals missed by 0.4 eV per atom on average, and a compound carries its elements' errors in proportion.", "The states at the Fermi level are averaged over about 0.1 eV.", "The formation energy is relative to hcp Y (ferromagnetic in r²SCAN, unlike the real metal; the moments lower that metal by about 40 meV per Y atom), fcc Ir and α-Ga."], "structure": {"cell": {"a": 4.228, "c": 9.908}, "sites": [["Y", "2a", 0, 0, 0], ["Ir", "4d", 0, 0.5, 0.25], ["Ga", "4e", 0, 0, 0.3755]], "relaxed_in": "r²SCAN", "before_relaxation": {"source": "a calculated one from the Alexandria database", "space_group": "I4/mmm", "cell": {"a": 4.249, "c": 10.041}, "sites": [["Y", "2a", 0, 0, 0], ["Ir", "4d", 0, 0.5, 0.25], ["Ga", "4e", 0, 0, 0.3765]]}}, "values": {"formation_energy_eV_per_atom": -0.797, "energy_above_hull_meV_per_atom": 16, "cohesive_energy_eV_per_atom": 5.61, "band_gap_eV": 0.0, "states_at_fermi_level_per_eV_per_atom": 0.38, "unenhanced_sommerfeld_coefficient_mJ_per_K2_per_mol_of_atoms": 0.9, "density_g_per_cm3": 11.49, "volume_Å3_per_atom": 17.71, "magnetic_order": "none", "formation_energy_with_spin_orbit_eV_per_atom": -0.783, "band_gap_with_spin_orbit_eV": 0.0, "states_at_fermi_level_with_spin_orbit_per_eV_per_atom": 0.39, "dimensions_of_bonding": 3, "is_polar": false, "nearest_neighbours_Å": {"Ir–Ga": 2.45, "Y–Ga": 3.23}, "neighbours": {"Y": "8 Ga at 3.23 Å and 8 Ir at 3.26 Å", "Ir": "4 Ga at 2.45 Å, 4 Ir at 2.99 Å and 4 Y at 3.26 Å [distorted cuboctahedron]", "Ga": "4 Ir at 2.45 Å, 1 Ga at 2.47 Å and 4 Y at 3.23 Å"}, "lowest_mixture_of_other_formulas": [{"formula": "Y4Ir9Ga5", "space_group": "R-3m", "share_of_atoms": 0.48, "formation_energy_eV_per_atom": -0.817, "structure_is_from": "our own calculations"}, {"formula": "Y2Ir3Ga5", "space_group": "Ibam", "share_of_atoms": 0.467, "formation_energy_eV_per_atom": -0.843, "structure_is_from": "Alexandria"}, {"formula": "Ir3Ga5", "space_group": "P-4n2", "share_of_atoms": 0.053, "formation_energy_eV_per_atom": -0.517, "structure_is_from": "the Materials Project"}], "energy_above_that_mixture_meV_per_atom": 16}, "notes_on_the_results": {"notes": ["Another structure of this formula, one from OQMD in space group P4/nmm, lies 11 meV per atom below the crystal. That structure has a formation energy of −0.808 eV per atom and 17.9 Å³ per atom, and is listed with 10 atoms in its primitive cell. On its own mesh of k-points, that structure's gap is zero in r²SCAN.", "No lower state came from starting with parallel or opposed spins."]}, "run_times": {"relaxation_and_ground_state": ["The learned potential PET-MAD, first guess at the structure, which DFT may not use (5 atoms): 17 s on 4 vCPUs (AMD EPYC).", "Our DFT code, r²SCAN single point, 11 runs: from 6 s (5 atoms, 400 k-points, spin-polarised, light settings) to 30 s (10 atoms, 216 k-points, spin-polarised, light settings) on 4 vCPUs, summing to 2.3 min.", "Our DFT code, r²SCAN single point (10 atoms, 256 k-points, spin-polarised, light settings): 12 s on 16 vCPUs (AMD EPYC).", "Our DFT code, r²SCAN relaxation (5 atoms, 432 k-points, 5 steps): 9 s on 4 vCPUs (AMD EPYC).", "Our DFT code, r²SCAN single point with band energies (5 atoms, 512 k-points, bands at 210 k-points): 19 s on 4 vCPUs (Intel Xeon).", "Our DFT code, r²SCAN single point with density of states (5 atoms, 243 k-points, 1,944-point k-mesh for the density of states): 22 s on 4 vCPUs (Intel Xeon).", "Our DFT code, r²SCAN+SOC single point with density of states (5 atoms, 243 k-points, 1,944-point k-mesh for the density of states): 14 s on 16 vCPUs (AMD EPYC).", "Together these used 21 vCPU-minutes."]}}